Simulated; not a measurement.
{"formula": "Mg6PdGa2", "space_group": "P-62m", "property": "optical response and colour of a metal", "method": {"name": "r²SCAN", "program": "dft", "known_error": "In our tests on 21 metals, its reflectance near 633 nm missed the measured one by 4 percentage points in the median, but by 19 to 28 in copper, TiN and AuAl₂, and in an earlier test by 38 in VN."}, "notes": ["The spectrum is that of independent particles, without local fields or spin–orbit coupling. The free electrons' damping isn't calculated, but taken as 0.1 eV. The transitions between bands are smeared by 0.1 eV, and their lifetimes, which would smooth peaks and dips, are left out.", "A reflectance is a flat surface's at normal incidence, and the colour is that of its mirror reflection in daylight. They and ε are means over polarisations. The film is free-standing and has that mean ε, and the sunlight is AM1.5G. The sphere is far smaller than the wavelength, and a value for a range is a mean over photon energy.", "The lowest plasmon is taken as the first energy at which ε₁ rises through zero with an ε₂ under 2, or under 5 if that zero is sharp. The strongest peak of energy loss can lie far higher. Over 8 eV ε₁ often grazes zero, so the plasmon can be many eV wide, and another zero could have counted. Its energy hasn't been tested against measurement."], "values": {"unscreened_plasma_energy_of_free_electrons_eV": 5.33, "least_unscreened_plasma_energy_over_polarisations_eV": 5.07, "polarisation_of_plasmon_and_onset": "along c", "lowest_plasmon_eV": 12.21, "interband_onset_eV": null, "reflectance_percent": {"450 nm": 75, "550 nm": 77, "633 nm": 80, "650 nm": 80}, "permittivity_at_633_nm": {"ε1": -26, "ε2": 25}, "interband_ε2": {"0.5 eV": 94, "0.75 eV": 83, "1 eV": 57, "1.25 eV": 36, "1.5 eV": 39, "2 eV": 23, "3 eV": 9.6, "5 eV": 2.4}, "plasmonic_quality_−ε1/ε2_at_633_nm": 1.0, "colour_CIELAB": {"L*": 91, "a*": 0, "b*": 2, "C*": 2}, "sunlight_absorbed_by_an_opaque_piece_percent": 24, "daylight_through_a_10_nm_film_percent": 17, "width_of_hyperbolic_range_eV": 0.0, "absorption_of_a_small_sphere_in_water_um2_per_um3": {"400 to 700 nm": 9.8, "700 to 1350 nm": 2.7}, "mean_interband_ε2_from_800_to_2500_nm": 60}, "structure": {"cell": {"a": 7.802, "c": 3.255}, "sites": [["Mg", "3f", 0.3777, 0, 0], ["Mg", "3g", 0.7292, 0, 0.5], ["Pd", "1a", 0, 0, 0], ["Ga", "2d", "1/3", "2/3", 0.5]], "relaxed_in": "r²SCAN", "starting_structure": "a calculated one from the Alexandria database"}, "ground_state": {"method": "r²SCAN", "program": "dft", "energy_above_hull_meV_per_atom": 3, "magnetic_order": "none"}, "notes_on_the_results": {"notes": ["The free electrons' plasma energy is 5.33 eV (5.1 across c and 5.8 along c). The plasmon is given for light polarised along c, where the crystal conducts best. With the transitions between bands, the lowest plasmon lies at 12.21 eV, where that polarisation's ε₁ rises through zero and ε₂, with the free electrons' part, is 0.43.", "For light polarised along c, the ε₂ of the transitions between bands is already over 1 at 0.3 eV, the lowest energy that is looked at, so no onset is given. A clear window, in which it stays under 1 just above the plasmon, is looked for only where the plasmon lies under 5 eV.", "At 633 nm, by axis, ε is −24 + 32i across c and −29 + 12i along c. Depending on the polarisation, it reflects 76% across c and 87% along c, a contrast of 11 points.", "The absorption of a small sphere of it in water has no strong, clear peak between 0.5 and 5 eV, but rises to 167 μm² per μm³ by 5 eV. The sphere's plasmon needs ε₁ near −3.5 and a small ε₂.", "From 1.33 eV to 1.61 eV, ε₁ is negative for one polarisation and positive for another. But to count as hyperbolic it has to be larger in size than ε₂ in both, and no such range is 0.05 eV wide. Within that stretch it comes nearest at 1.44 eV, where ε is 8.0 + 37i across c and −52 + 36i along c."]}, "run_times": {"this_property": ["r²SCAN single point with independent-particle optics (9 atoms, 468 k-points, 110 bands, k·p interpolation between the k-points): 99 s on 4 vCPUs (AMD EPYC)."]}}